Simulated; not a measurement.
{"formula": "InNbO3", "space_group": "R-3", "property": "refractive index and optical absorption", "method": {"name": "r²SCAN by independent particles, moved to HSE06's gap, without excitons, local fields, phonons or spin–orbit coupling", "program": "dft", "known_error": "In our tests on 54 crystals with direct gaps over 1.2 eV, it missed the refractive index measured below the gap by 3% on average, while Abbe numbers were about a quarter too high, and absorption near the edge was often only half the measured."}, "notes": ["Local fields would lower the index and the absorption most for light polarised perpendicular to its layers. In our tests on four layered semiconductors, that index less the one within the layers was 0.2 to 0.6 too high, so a large birefringence may be half the real one, and a small one many times too small or of the wrong sign.", "The onsets share the error of HSE06's gap. In our tests on 31 oxides and halides of Zn, Cd, Ga, In, Ge, Sn or Sb, HSE06's gap was nearly always narrower than the measured one, by 0.55 eV on average.", "The remaining notes are on the crystal's structure and ground state.", "The gap of an oxide of Zn, Cd, In or tetravalent Sn in r²SCAN is often half the real one."], "caution": "Some of these results are doubtful; see the notes after them.", "values": {"refractive_index_at_long_wavelengths": 2.37, "electronic_permittivity": 5.62, "refractive_index_at_589_nm": 2.69, "refractive_index_at_589_nm_by_polarisation": {"across c": 2.74, "along c": 2.58}, "birefringence_at_long_wavelengths": 0.125, "birefringence_at_589_nm": 0.167, "abbe_number": null, "onset_of_direct_absorption_at_1_per_μm_eV": 2.21, "onset_above_band_gap_eV": 0.67, "onset_of_direct_absorption_at_10_per_μm_eV": 2.79, "direct_absorption_at_589_nm_per_μm": 0.39, "efficiency_of_an_ideal_solar_cell_0.5_μm_thick_by_direct_absorption_percent": 12.5}, "structure": {"cell": {"a": 5.294, "c": 21.86}, "sites": [["In", "6c", 0, 0, 0.1156], ["Nb", "6c", 0, 0, 0.3419], ["O", "18f", 0.003, 0.375, 0.95]], "relaxed_in": "r²SCAN", "starting_structure": "a calculated one from the Open Quantum Materials Database"}, "ground_state": {"method": "r²SCAN", "program": "dft", "energy_above_hull_meV_per_atom": 61, "magnetic_order": "none"}, "notes_on_the_results": {"notes": ["Every transition is moved up by 0.53 eV, which makes the least direct gap 2.05 eV, as in HSE06. The band gap in HSE06 is 1.54 eV, and without phonons nothing is absorbed between the two.", "The transition across r²SCAN's least direct gap, at Γ, is forbidden or nearly so: its Kane energy 2|p|²/m is under 0.01 eV. The first transition at that point whose mean Kane energy is 1 eV or more lies 2.42 eV higher.", "The polarisations' onsets lie close together: their spread, from where one reaches 1 per μm to where all do, is 0.07 eV.", "Up to 9 eV, the mean ε₂, smoothed, has peaks of 5.2 at 3.2 eV, 5.9 at 4.6 eV, 7.3 at 6.2 eV and 3.9 at 7.7 eV.", "Light of 589 nm lies above the direct gap, so the index there is the real part of a complex one, which we haven't tested and which can change fast with the wavelength. The mean index rises by 0.2665 from 656 to 486 nm, for an Abbe number of 6.3, which doesn't count, since the crystal absorbs at or near those wavelengths.", "Sunlight (AM1.5G) offers 27.7 mA/cm² above the band gap of 1.54 eV, of which a film 500 nm thick on a mirror, with no reflection at its front, absorbs 11.2 by direct transitions. With only the radiative loss of a perfect absorber with that gap, a film's efficiency would be 12.5%. With so indirect a gap a real film also absorbs with a phonon's help, as silicon does, and could be far more efficient.", "The remaining notes are on the crystal's structure and ground state.", "The crystal's relaxation moved far from the starting structure."]}, "run_times": {"this_property": ["HSE06 single point with band energies (10 atoms, 81 k-points, bands at 4 k-points): 46 s on 16 vCPUs (Intel Xeon).", "r²SCAN single point with independent-particle optics, 2 runs (10 atoms, 81 k-points): 8 s (1 k-point for the optics, 26 empty bands) and 1.8 min (46 empty bands) on 4 vCPUs (AMD EPYC).", "Together these used 20 vCPU-minutes."]}}